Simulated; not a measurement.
{"series": "β-hydride elimination, as the face changes (reaction: C(CH₃)₃* → H* + CH₂C(CH₃)₂(g); crystal: AlAs; cover of the other sites: none; other atom's group: nothing)", "what_changes": "the face", "about": "These values are gathered from the members' own records, and the series may have further members that aren't given here. A pair of members is compared in the methods that have both. The methods disagree on it if two put it in opposite orders, each by more than any stated margin, and it's otherwise too close to tell if one is within that margin. Signs are counted likewise. A percentage is null where the mean size is within the margin. Agreement between methods doesn't show that they're right.", "quantities": [{"quantity": "the largest rise on the whole way from the reactants to the products, any desorption included, in eV", "methods_and_checks": ["Plane-wave PAW DFT on slabs in the DFT code, with no zero-point terms. A learned potential proposed the structures, r²SCAN+rVV10 converged them, and any other method is a single point on those. Too few measurements were found to check this sort of step. Against 2 barriers to ethylene's leaving from ethyl groups on Si(001), with and without Ge, with zero-point terms added and the lowest of our mechanisms for each, r²SCAN+rVV10 was off by 0.06 eV on average (3% of their mean size), and too high in 1. On the same structures the error was 0.17 eV (9%) in HSE06-D3(BJ), 0.16 eV (8%) in rev-vdW-DF2, 0.59 eV (31%) in RPBE. Both references rest on desorption peaks with an assumed prefactor, and are uncertain by about 15%. RPBE has no dispersion term, so can put a state that dispersion binds, as it does a large adsorbed molecule, far too high. The methods' agreement is therefore also counted without it."], "members": [{"member": "(001)-c(4×4)β, at the two atoms of one dimer (As–C(CH₃)₃ and bare As)", "note": "Its own record lists a doubt. One of its bonds parts where no saddle was located, so its value may be too low.", "r²SCAN+rVV10": 1.36, "HSE06-D3(BJ)": 1.53, "rev-vdW-DF2": 1.2, "RPBE": 0.82}, {"member": "(110), at two bonded surface atoms (Al–C(CH₃)₃ and bare As)", "note": "Its own record lists a doubt. One of its bonds parts where no saddle was located, so its value may be too low.", "r²SCAN+rVV10": 1.27, "HSE06-D3(BJ)": 1.44, "rev-vdW-DF2": 1.09, "RPBE": 0.87}], "agreement": {"margin": 0.03, "all methods but RPBE": {"on_each_member's_sign": {"agree": 2, "disagree": 0}, "on_each_pair's_order": {"agree": 1, "disagree": 0}}, "all methods": {"on_each_member's_sign": {"agree": 2, "disagree": 0}, "on_each_pair's_order": {"agree": 0, "disagree": 1}}, "HSE06-D3(BJ) against r²SCAN+rVV10": {"on_each_member's_sign": {"agree": 2, "disagree": 0}, "on_each_pair's_order": {"agree": 1, "disagree": 0}, "mean_difference": 0.17, "mean_absolute_difference_as_percent_of_the_mean_size": 12.9, "mean_absolute_difference_in_changes_between_members_as_percent_of_their_mean_size": 0.0}, "rev-vdW-DF2 against r²SCAN+rVV10": {"on_each_member's_sign": {"agree": 2, "disagree": 0}, "on_each_pair's_order": {"agree": 1, "disagree": 0}, "mean_difference": -0.17, "mean_absolute_difference_as_percent_of_the_mean_size": 12.9, "mean_absolute_difference_in_changes_between_members_as_percent_of_their_mean_size": 22.2}, "RPBE against r²SCAN+rVV10": {"on_each_member's_sign": {"agree": 2, "disagree": 0}, "on_each_pair's_order": {"agree": 0, "disagree": 1}, "mean_difference": -0.47, "mean_absolute_difference_as_percent_of_the_mean_size": 35.7, "mean_absolute_difference_in_changes_between_members_as_percent_of_their_mean_size": 155.6}}}, {"quantity": "the reaction energy, in eV", "methods_and_checks": ["Plane-wave PAW DFT on slabs in the DFT code, with no zero-point terms. A learned potential proposed the structures, r²SCAN+rVV10 converged them, and any other method is a single point on those. Too few measurements were found to check this sort of step. Against 2 barriers to ethylene's leaving from ethyl groups on Si(001), with and without Ge, with zero-point terms added and the lowest of our mechanisms for each, r²SCAN+rVV10 was off by 0.06 eV on average (3% of their mean size), and too high in 1. On the same structures the error was 0.17 eV (9%) in HSE06-D3(BJ), 0.16 eV (8%) in rev-vdW-DF2, 0.59 eV (31%) in RPBE. Both references rest on desorption peaks with an assumed prefactor, and are uncertain by about 15%. RPBE has no dispersion term, so can put a state that dispersion binds, as it does a large adsorbed molecule, far too high. The methods' agreement is therefore also counted without it."], "members": [{"member": "(001)-c(4×4)β, at the two atoms of one dimer (As–C(CH₃)₃ and bare As)", "note": "Its own record lists a doubt.", "r²SCAN+rVV10": 1.32, "HSE06-D3(BJ)": 1.43, "rev-vdW-DF2": 1.19, "RPBE": 0.31}, {"member": "(110), at two bonded surface atoms (Al–C(CH₃)₃ and bare As)", "note": "Its own record lists a doubt.", "r²SCAN+rVV10": 1.15, "HSE06-D3(BJ)": 1.3, "rev-vdW-DF2": 1.05, "RPBE": 0.32}], "agreement": {"margin": 0.03, "all methods but RPBE": {"on_each_member's_sign": {"agree": 2, "disagree": 0}, "on_each_pair's_order": {"agree": 1, "disagree": 0}}, "all methods": {"on_each_member's_sign": {"agree": 2, "disagree": 0}, "on_each_pair's_order": {"agree": 0, "disagree": 0, "too_close_to_tell": 1}}, "HSE06-D3(BJ) against r²SCAN+rVV10": {"on_each_member's_sign": {"agree": 2, "disagree": 0}, "on_each_pair's_order": {"agree": 1, "disagree": 0}, "mean_difference": 0.13, "mean_absolute_difference_as_percent_of_the_mean_size": 10.5, "mean_absolute_difference_in_changes_between_members_as_percent_of_their_mean_size": 23.5}, "rev-vdW-DF2 against r²SCAN+rVV10": {"on_each_member's_sign": {"agree": 2, "disagree": 0}, "on_each_pair's_order": {"agree": 1, "disagree": 0}, "mean_difference": -0.115, "mean_absolute_difference_as_percent_of_the_mean_size": 9.3, "mean_absolute_difference_in_changes_between_members_as_percent_of_their_mean_size": 17.6}, "RPBE against r²SCAN+rVV10": {"on_each_member's_sign": {"agree": 2, "disagree": 0}, "on_each_pair's_order": {"agree": 0, "disagree": 0, "too_close_to_tell": 1}, "mean_difference": -0.92, "mean_absolute_difference_as_percent_of_the_mean_size": 74.5, "mean_absolute_difference_in_changes_between_members_as_percent_of_their_mean_size": 105.9}}}]}